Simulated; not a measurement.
{"material": "amorphous Ta₀.₉La₀.₁O₂.₄ on monolayer MoS₂", "family": "amorphous insulators on monolayer channels", "design": {"channel": "MoS2", "host": "Ta", "guest": "La", "share": 0.1, "nitrogen": 0}, "what": "one periodic stack of amorphous Ta₀.₉La₀.₁O₂.₄ and monolayer MoS₂, with two interfaces", "formula": "La3Mo12Ta27H8O76S24", "method": "A stack is periodic, with one perfect trigonal prismatic sheet of 12 formula units between the two faces of a film of the insulator. The film was melted and quenched alone by the learned potential PET-MAD, with every mass set to 25 u, and four hydrogens on each face, which extra anions balance (two H₂O in an oxide). Restraints kept it within 21 Å, the anions apart, and each hydrogen on an anion near its face. That potential, with D3's dispersion, laid the sheet on the film and set the stack's height. Then r²SCAN+rVV10 relaxed its atoms for up to about eight steps at Γ, and r²SCAN at one other k-point lined up the sheet and the film's middle by the potentials at their atoms. The insulator's edges are medians over 6 cells of the glass alone, which PET-MAD quenched and r²SCAN relaxed. They are from PBE0 with 1/ε∞ of exact exchange, in one snapshot of PET-MAD's zero-point and 300 K vibrations. The sheet is cut from the 2H crystal, as r²SCAN+rVV10 relaxes that. Its edges are the free sheet's in HSE06, each moved as spin–orbit coupling moves r²SCAN's. The code is our DFT code, but for the crystal, the spin–orbit shifts and the glass's ε∞, which are VASP's.", "check_against_measurements": {"summary": "This method failed its check, against 20 barriers for holes by photoemission on MoS₂ and WS₂ of one or more layers. A change of insulator was 1.31 eV off (root mean square), where 0.5 was allowed and predicting no change gives 1.28. The values were 1.0 eV off, and the worst, one each of TiO₂ and ZnO, 2.5 eV. Three changes of channel on silica were 0.95 eV off, against 0.57. Six conduction edges by internal photoemission were from 0.4 eV too low to 1.4 eV too high. These figures are from before hydrogen was tethered to the anions in the melt. The channel's gap, which the barrier for electrons subtracts, is unchecked, as are the density, the permittivity and the bonds.", "properties": {}}, "caveats": ["The barriers rest on the dipoles of the film's faces, which the potential and the assumed amount of hydrogen set, and the standard errors leave that out. The potential feels no long-range field, and nothing keeps a film unpolarised. So a stack's barriers are for the film's middle, between faces whose own can differ by 2 eV. An insulator that is grown on a sheet may meet it quite differently, and its screening of the sheet's gap isn't included.", "A stack has a gap if r²SCAN gives it over 0.3 eV at its one k-point. The others are averaged in, and the mean is unsound if they are the majority.", "By our own rule, a cell is partly crystallised if its cations' strongest Bragg peak is over half a perfect crystal's. Glassy ones have 0.15 to 0.4 of it, and some lie between.", "The hybrid's gaps of these glasses can miss those of real films by about 2 eV either way. Silica's is 9.9 eV against a measured 8.9 (Afanas'ev and Stesmans, 2000).", "The quick quench leaves defects in some films, such as molecules of water, or silicon with under four anions."], "this_stack": {"electron_barrier_ev": 1.144, "hole_barrier_ev": 2.343, "r2scan_gap_at_one_k_point_ev": 2.115}, "mean_of_all_stacks": {"electron_barrier_ev": 1.237, "hole_barrier_ev": 2.247, "percent_with_a_gap": 100.0}, "partly_crystallised": false, "strongest_bragg_peak_of_the_cations": 0.201, "closest_pair_across_without_hydrogen": {"atoms": "S–O", "angstrom": 2.89}, "hydrogens_on_no_anion": 0, "oxygens_with_two_or_more_hydrogens": 2, "quench_ps": 14.7, "structure_from_learned_potential": {"lattice_angstrom": [[11.0, 0.0, 0.0], [-5.5, 9.526, 0.0], [0.0, 0.0, 22.657]], "sites_fractional": [["Mo", 0.1838, 0.6559, 0.0673], ["S", 0.8496, 0.3216, 0.9964], ["S", 0.8495, 0.3208, 0.1323], ["Mo", 0.3494, 0.989, 0.0672], ["S", 0.0172, 0.6561, 0.9978], ["S", 0.014, 0.653, 0.1339], ["Mo", 0.1837, 0.1551, 0.0667], ["S", 0.8491, 0.8213, 0.9977], ["S", 0.8486, 0.8236, 0.1343], ["Mo", 0.3502, 0.4881, 0.0675], ["S", 0.0179, 0.1552, 0.9971], ["S", 0.0164, 0.1555, 0.1339], ["Mo", 0.5156, 0.8218, 0.0666], ["S", 0.1859, 0.4918, 0.9994], ["S", 0.1819, 0.4874, 0.1354], ["Mo", 0.5156, 0.3215, 0.0665], ["S", 0.1839, 0.9893, 0.9984], ["S", 0.1821, 0.9883, 0.1359], ["Mo", 0.6821, 0.6545, 0.0664], ["S", 0.3493, 0.3219, 0.9983], ["S", 0.35, 0.3213, 0.1356], ["Mo", 0.849, 0.9889, 0.0654], ["S", 0.5152, 0.6544, 0.9983], ["S", 0.5169, 0.6561, 0.1357], ["Mo", 0.6814, 0.1542, 0.065], ["S", 0.349, 0.8227, 0.9984], ["S", 0.3498, 0.8229, 0.1359], ["Mo", 0.848, 0.4875, 0.0652], ["S", 0.5138, 0.1548, 0.9975], ["S", 0.5173, 0.156, 0.1349], ["Mo", 0.016, 0.8227, 0.0666], ["S", 0.6808, 0.4876, 0.9973], ["S", 0.6831, 0.4885, 0.1349], ["Mo", 0.017, 0.3218, 0.0653], ["S", 0.6813, 0.9872, 0.9969], ["S", 0.6826, 0.9893, 0.1342], ["Ta", 0.815, 0.5347, 0.6852], ["Ta", 0.7021, 0.3029, 0.3227], ["O", 0.0472, 0.6916, 0.3405], ["Ta", 0.9779, 0.8244, 0.464], ["O", 0.6363, 0.093, 0.3191], ["Ta", 0.2232, 0.679, 0.3274], ["O", 0.6097, 0.8646, 0.5342], ["O", 0.1656, 0.5859, 0.7903], ["O", 0.8577, 0.1574, 0.252], ["O", 0.247, 0.9879, 0.6237], ["O", 0.7052, 0.877, 0.7619], ["O", 0.7857, 0.32, 0.8231], ["O", 0.2078, 0.4866, 0.6823], ["O", 0.0749, 0.8797, 0.545], ["O", 0.5343, 0.6187, 0.4729], ["O", 0.7878, 0.5034, 0.338], ["O", 0.8692, 0.2779, 0.3551], ["O", 0.5354, 0.2626, 0.2848], ["Ta", 0.9847, 0.0244, 0.575], ["O", 0.9248, 0.7296, 0.2467], ["O", 0.2442, 0.0982, 0.7742], ["O", 0.6821, 0.3839, 0.5078], ["O", 0.2895, 0.1612, 0.3369], ["O", 0.6222, 0.287, 0.4028], ["O", 0.3941, 0.7091, 0.2924], ["Ta", 0.7751, 0.1521, 0.6328], ["O", 0.9127, 0.8645, 0.6243], ["O", 0.9936, 0.5578, 0.7014], ["O", 0.0213, 0.9236, 0.8688], ["O", 0.8825, 0.9223, 0.5014], ["O", 0.3891, 0.3871, 0.5786], ["Ta", 0.566, 0.1924, 0.4792], ["O", 0.5914, 0.0145, 0.6221], ["O", 0.9422, 0.4084, 0.4787], ["O", 0.6922, 0.9094, 0.4063], ["O", 0.3823, 0.412, 0.7474], ["O", 0.1936, 0.8311, 0.7266], ["O", 0.6724, 0.3725, 0.7181], ["O", 0.8506, 0.3405, 0.6031], ["O", 0.3073, 0.7746, 0.6339], ["O", 0.1658, 0.132, 0.5267], ["La", 0.9845, 0.342, 0.7875], ["O", 0.1263, 0.1891, 0.6249], ["O", 0.7914, 0.5437, 0.6065], ["O", 0.3846, 0.7463, 0.4036], ["O", 0.1332, 0.5099, 0.3711], ["O", 0.96, 0.0528, 0.323], ["O", 0.1047, 0.2322, 0.7431], ["Ta", 0.9352, 0.5823, 0.2757], ["Ta", 0.0393, 0.3541, 0.4227], ["O", 0.1467, 0.7971, 0.4502], ["O", 0.9712, 0.9483, 0.7449], ["O", 0.8192, 0.3818, 0.2525], ["Ta", 0.3125, 0.1911, 0.5838], ["O", 0.5062, 0.738, 0.8611], ["O", 0.217, 0.23, 0.8584], ["O", 0.0611, 0.6258, 0.5675], ["O", 0.5535, 0.0144, 0.4448], ["O", 0.7703, 0.2, 0.7134], ["Ta", 0.3762, 0.491, 0.5098], ["O", 0.1466, 0.2691, 0.3984], ["Ta", 0.3404, 0.8898, 0.4317], ["O", 0.8877, 0.1429, 0.4317], ["Ta", 0.2046, 0.6599, 0.7176], ["O", 0.102, 0.9995, 0.4192], ["Ta", 0.8107, 0.0674, 0.3446], ["O", 0.6173, 0.7816, 0.6527], ["O", 0.7005, 0.1581, 0.5186], ["Ta", 0.8134, 0.8609, 0.6955], ["Ta", 0.2354, 0.3305, 0.6881], ["Ta", 0.0581, 0.0662, 0.8144], ["O", 0.8743, 0.6329, 0.4919], ["Ta", 0.1987, 0.8148, 0.5721], ["Ta", 0.5458, 0.855, 0.7964], ["O", 0.3694, 0.0812, 0.4418], ["O", 0.3907, 0.6235, 0.5698], ["O", 0.5147, 0.2623, 0.8202], ["O", 0.1265, 0.4026, 0.8791], ["O", 0.4508, 0.1662, 0.5484], ["O", 0.474, 0.4923, 0.8659], ["O", 0.8637, 0.0485, 0.6586], ["O", 0.5615, 0.6083, 0.3502], ["Ta", 0.2571, 0.1847, 0.4131], ["Ta", 0.7307, 0.012, 0.4845], ["O", 0.4079, 0.7674, 0.74], ["Ta", 0.8725, 0.4766, 0.5404], ["O", 0.8707, 0.1074, 0.5557], ["O", 0.8708, 0.7693, 0.3956], ["O", 0.3488, 0.8586, 0.5222], ["Ta", 0.6345, 0.2175, 0.7758], ["La", 0.6693, 0.537, 0.4226], ["O", 0.4741, 0.0779, 0.7212], ["O", 0.1975, 0.4419, 0.48], ["Ta", 0.2933, 0.0265, 0.7098], ["O", 0.582, 0.034, 0.8159], ["O", 0.936, 0.1246, 0.8327], ["O", 0.7855, 0.6755, 0.715], ["O", 0.682, 0.8923, 0.2993], ["O", 0.3442, 0.2217, 0.67], ["Ta", 0.3944, 0.3388, 0.8215], ["O", 0.2951, 0.8819, 0.3469], ["Ta", 0.4966, 0.803, 0.6037], ["O", 0.3991, 0.3443, 0.4586], ["O", 0.1196, 0.6024, 0.2561], ["La", 0.0644, 0.9168, 0.3185], ["Ta", 0.5439, 0.7605, 0.3499], ["H", 0.9424, 0.1645, 0.236], ["H", 0.5644, 0.0291, 0.2926], ["H", 0.4387, 0.2222, 0.3007], ["H", 0.8625, 0.2484, 0.2459], ["H", 0.2063, 0.4964, 0.8769], ["H", 0.96, 0.8863, 0.9025], ["H", 0.1635, 0.3375, 0.8835], ["H", 0.4973, 0.6407, 0.8654]]}, "structure_after_r2scan": {"lattice_angstrom": [[11.0, 0.0, 0.0], [-5.5, 9.526, 0.0], [0.0, 0.0, 22.657]], "sites_fractional": [["Mo", 0.2478, 0.6817, 0.0636], ["S", 0.9149, 0.3484, 0.9935], ["S", 0.9148, 0.3472, 0.131], ["Mo", 0.4146, 0.0147, 0.0635], ["S", 0.0813, 0.6814, 0.994], ["S", 0.0805, 0.6818, 0.1317], ["Mo", 0.2476, 0.1812, 0.0635], ["S", 0.9128, 0.8467, 0.9949], ["S", 0.9141, 0.8498, 0.1315], ["Mo", 0.415, 0.5143, 0.064], ["S", 0.0822, 0.1824, 0.9939], ["S", 0.0797, 0.1811, 0.1319], ["Mo", 0.5804, 0.8469, 0.0626], ["S", 0.2508, 0.5168, 0.9958], ["S", 0.2475, 0.5145, 0.1327], ["Mo", 0.5806, 0.347, 0.0632], ["S", 0.2486, 0.0154, 0.9944], ["S", 0.2472, 0.0141, 0.1325], ["Mo", 0.7466, 0.6805, 0.0634], ["S", 0.4139, 0.3475, 0.9944], ["S", 0.4145, 0.347, 0.1327], ["Mo", 0.9136, 0.0153, 0.0622], ["S", 0.58, 0.6795, 0.9941], ["S", 0.5813, 0.6817, 0.1326], ["Mo", 0.7473, 0.1806, 0.0623], ["S", 0.4136, 0.8479, 0.9942], ["S", 0.415, 0.848, 0.1324], ["Mo", 0.9141, 0.5145, 0.0629], ["S", 0.5801, 0.1808, 0.9938], ["S", 0.5822, 0.1811, 0.1322], ["Mo", 0.0811, 0.8483, 0.063], ["S", 0.7468, 0.5139, 0.9942], ["S", 0.747, 0.5138, 0.1319], ["Mo", 0.0818, 0.3486, 0.0627], ["S", 0.7463, 0.0135, 0.993], ["S", 0.7461, 0.0132, 0.1307], ["Ta", 0.759, 0.5076, 0.6929], ["Ta", 0.6912, 0.2859, 0.3232], ["O", 0.0337, 0.6818, 0.3488], ["Ta", 0.9513, 0.8097, 0.4648], ["O", 0.6245, 0.0766, 0.32], ["Ta", 0.2118, 0.6684, 0.3375], ["O", 0.5875, 0.8458, 0.5382], ["O", 0.1424, 0.6014, 0.7858], ["O", 0.8468, 0.1337, 0.2549], ["O", 0.2282, 0.9886, 0.6118], ["O", 0.6367, 0.8076, 0.768], ["O", 0.7515, 0.2975, 0.8175], ["O", 0.1639, 0.4818, 0.6756], ["O", 0.0224, 0.8605, 0.5509], ["O", 0.5092, 0.6236, 0.4529], ["O", 0.781, 0.4847, 0.3435], ["O", 0.8567, 0.2602, 0.3562], ["O", 0.5216, 0.2503, 0.2899], ["Ta", 0.9851, 0.0197, 0.5716], ["O", 0.9202, 0.715, 0.2494], ["O", 0.1942, 0.0839, 0.7601], ["O", 0.6726, 0.3715, 0.5076], ["O", 0.2731, 0.1493, 0.3429], ["O", 0.6145, 0.2658, 0.405], ["O", 0.3806, 0.6876, 0.3069], ["Ta", 0.7326, 0.1429, 0.6296], ["O", 0.918, 0.9176, 0.6402], ["O", 0.9392, 0.5342, 0.7092], ["O", 0.0455, 0.9595, 0.8711], ["O", 0.8646, 0.9166, 0.4989], ["O", 0.389, 0.3981, 0.5681], ["Ta", 0.558, 0.1803, 0.4829], ["O", 0.5464, 0.9959, 0.6234], ["O", 0.9285, 0.4032, 0.4794], ["O", 0.6804, 0.8907, 0.4149], ["O", 0.3523, 0.419, 0.735], ["O", 0.141, 0.8188, 0.7121], ["O", 0.5984, 0.3838, 0.74], ["O", 0.8609, 0.3296, 0.5969], ["O", 0.2672, 0.7585, 0.629], ["O", 0.1686, 0.127, 0.5203], ["La", 0.975, 0.361, 0.8005], ["O", 0.111, 0.1984, 0.6153], ["O", 0.7434, 0.4877, 0.6129], ["O", 0.3538, 0.7235, 0.4152], ["O", 0.1124, 0.49, 0.3735], ["O", 0.9393, 0.0299, 0.3307], ["O", 0.064, 0.2359, 0.7398], ["Ta", 0.9288, 0.57, 0.2813], ["Ta", 0.0128, 0.3353, 0.4249], ["O", 0.139, 0.7909, 0.4748], ["O", 0.9105, 0.9496, 0.7609], ["O", 0.8104, 0.3722, 0.2544], ["Ta", 0.3129, 0.2058, 0.5801], ["O", 0.4195, 0.6968, 0.8561], ["O", 0.232, 0.2619, 0.8408], ["O", 0.0296, 0.6218, 0.5757], ["O", 0.543, 0.0004, 0.4479], ["O", 0.703, 0.2368, 0.6951], ["Ta", 0.3629, 0.4996, 0.5025], ["O", 0.118, 0.2406, 0.4072], ["Ta", 0.3357, 0.8805, 0.4418], ["O", 0.8601, 0.1321, 0.4377], ["Ta", 0.1544, 0.6495, 0.7093], ["O", 0.0939, 0.972, 0.4212], ["Ta", 0.7878, 0.0424, 0.3513], ["O", 0.5885, 0.7764, 0.653], ["O", 0.6774, 0.1339, 0.5302], ["Ta", 0.7748, 0.863, 0.7022], ["Ta", 0.196, 0.3301, 0.6842], ["Ta", 0.0497, 0.0867, 0.8157], ["O", 0.8539, 0.6204, 0.4931], ["Ta", 0.1715, 0.8099, 0.5653], ["Ta", 0.4875, 0.8213, 0.7913], ["O", 0.3616, 0.0745, 0.4496], ["O", 0.3671, 0.6181, 0.5636], ["O", 0.4662, 0.2174, 0.8236], ["O", 0.1602, 0.4443, 0.8746], ["O", 0.4545, 0.1761, 0.5535], ["O", 0.4978, 0.5039, 0.8484], ["O", 0.786, 0.044, 0.6808], ["O", 0.5576, 0.5848, 0.3441], ["Ta", 0.2412, 0.1708, 0.4199], ["Ta", 0.7157, 0.99, 0.4921], ["O", 0.3668, 0.7576, 0.7276], ["Ta", 0.8571, 0.4642, 0.5454], ["O", 0.8448, 0.075, 0.5666], ["O", 0.8452, 0.7541, 0.397], ["O", 0.3516, 0.8604, 0.5304], ["Ta", 0.5921, 0.1974, 0.7736], ["La", 0.6541, 0.5136, 0.4219], ["O", 0.4283, 0.0603, 0.7192], ["O", 0.1792, 0.43, 0.4806], ["Ta", 0.2536, 0.0162, 0.6996], ["O", 0.5564, 0.0131, 0.8042], ["O", 0.9467, 0.1586, 0.8465], ["O", 0.7683, 0.6787, 0.7033], ["O", 0.6559, 0.8668, 0.3114], ["O", 0.3177, 0.2191, 0.6647], ["Ta", 0.4109, 0.3543, 0.8039], ["O", 0.2779, 0.8704, 0.3592], ["Ta", 0.4614, 0.7955, 0.6055], ["O", 0.3898, 0.3442, 0.4546], ["O", 0.1151, 0.5995, 0.2634], ["La", 0.0569, 0.9075, 0.3204], ["Ta", 0.5281, 0.7247, 0.364], ["H", 0.9338, 0.1392, 0.2434], ["H", 0.5496, 0.0049, 0.2967], ["H", 0.4251, 0.2112, 0.3059], ["H", 0.8568, 0.2259, 0.2471], ["H", 0.2403, 0.5392, 0.8693], ["H", 0.9857, 0.9094, 0.9044], ["H", 0.1967, 0.3781, 0.8734], ["H", 0.4563, 0.6296, 0.8597]]}, "definitions": "The barrier for holes is the channel's valence edge less the insulator's, and that for electrons is the insulator's conduction edge less the channel's. By our own rule, the glass's valence edge passes over one filled level for every 20 anions, which in oxides usually puts it 0.2 to 0.7 eV under the highest, and with nitrogen can put it further. Its conduction edge passes over up to as many empty levels that are spread over fewer than ten atoms.", "run_times": ["r²SCAN and HSE06 on the channel in our DFT code, 2 runs (3 to 12 atoms): 8 to 30 s each on 16 vCPUs (AMD EPYC, Intel Xeon).", "melt, quench and vibrations of the glass with PET-MAD, 6 runs (102 atoms): 1,970 to 2,643 s each on 4 vCPUs (AMD EPYC).", "r²SCAN relaxation of the glass in our DFT code, 6 runs (102 atoms): 142 to 890 s each on 16 vCPUs (AMD EPYC, Intel Xeon).", "levels of the glass in our DFT code, once with HSE06 and twice with dielectric-dependent PBE0, 6 runs (102 atoms): 246 to 553 s each on 16 vCPUs (AMD EPYC).", "melt and quench of the film with PET-MAD, 16 runs (114 atoms): 677 to 2,527 s each on 4 vCPUs (AMD EPYC, Intel Xeon).", "relaxation of the sheet on the film with PET-MAD and D3, 16 runs (150 atoms): 354 to 750 s each on 4 vCPUs (AMD EPYC).", "r²SCAN+rVV10 relaxation of the stack in our DFT code, 16 runs (150 atoms): 63 to 152 s each on 16 vCPUs (AMD EPYC, Intel Xeon)."]}